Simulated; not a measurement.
{"formula": "SrGe(BO3)2", "space_group": "R-3", "property": "spin–orbit splittings at the band edges", "method": {"name": "r²SCAN with spin–orbit coupling", "program": "dft", "known_error": "In our tests on 11 semiconductors with no atom heavier than tellurium, r²SCAN's split-off energies were typically 5% under the measured ones (in Carrier and Wei, arXiv:cond-mat/0403409), while its gaps are usually too narrow, and its spin splittings have had only one test against measurement (Sakano et al., arXiv:1205.3005)."}, "notes": ["The bands, and so the gap, were made self-consistent with spin–orbit coupling, with no atom moved.", "The crystal has an inversion, which with time reversal keeps every level twofold, so no band's spins are split.", "Coordinates of k are in the reciprocal axes of the conventional cell.", "The remaining notes are on the crystal's structure and ground state.", "The gap in r²SCAN is typically 20 to 30% too narrow, by our tests."], "structure": {"cell": {"a": 4.781, "c": 16.403}, "sites": [["Sr", "3a", 0, 0, 0], ["Ge", "3b", 0, 0, 0.5], ["B", "6c", 0, 0, 0.2293], ["O", "18f", 0.02, 0.416, 0.9008]], "relaxed_in": "r²SCAN", "starting_structure": "a calculated one, made by putting other elements into a structure from the Materials Project or the Crystallography Open Database and relaxing it with the learned potential PET-OMat"}, "values": {"r²SCAN_gap_without_the_coupling_eV": 5.31, "r²SCAN_gap_with_the_coupling_eV": 5.31, "valence_top_at": "zone-boundary point k = (0.5, 0, 0.5)", "conduction_bottom_at": "zone-boundary point k = (0, 0, 1.5)", "valence_spin_splitting_meV": 0, "valence_spin_splitting_coefficient_α_eV_Å": 0, "conduction_spin_splitting_meV": 0, "conduction_spin_splitting_coefficient_α_eV_Å": 0}, "ground_state": {"method": "r²SCAN", "program": "dft", "energy_above_hull_meV_per_atom": 14, "magnetic_order": "none"}, "notes_on_the_results": {"notes": ["Without the coupling, neither edge is a threefold level that lies clear of the other bands, so no split-off energy is given."]}, "run_times": {"this_property": ["r²SCAN+SOC single point with band energies (10 atoms, 98 k-points, with a search for the band edges): 38 s on 16 vCPUs (Intel Xeon)."]}}